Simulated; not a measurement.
{"formula": "La2Ni3Ga5", "space_group": "Ibam", "property": "relaxed structure and formation energy", "method": {"name": "r²SCAN", "program": "dft", "known_error": "On magnetic metals in our tests, it missed measured formation enthalpies by 0.08 eV per atom and volumes by 2% on average. Its competing phases and elements may have used any of our builds. Put on one zero, their energies agreed within 0.13 meV per atom in nine of ten, but about one magnetic run in fifty ended in another state."}, "notes": ["A learned potential took the relaxation's first steps, and DFT finished it. No distortion of lower symmetry was looked for, except any that an order of spins or orbitals brings, so the crystal may be unstable against one.", "The hull is built from a list of measured and predicted phases of these elements, in the same method. Most of those were relaxed by a learned potential and then loosely by DFT, which in a few left the potential's cell as it was.", "In our tests the cohesive energies of 22 transition metals missed by 0.4 eV per atom on average, and a compound carries its elements' errors in proportion.", "The states at the Fermi level are averaged over about 0.1 eV.", "A label such as Ni1 counts that element's sites, in the structure's order.", "The formation energy is relative to double hcp La, ferromagnetic fcc Ni and α-Ga.", "Our list of phases has no other structure of this formula, so none was compared."], "caution": "Some of these results are doubtful; see the notes after them.", "values": {"formation_energy_eV_per_atom": -0.619, "energy_above_hull_meV_per_atom": 18, "cohesive_energy_eV_per_atom": 4.22, "band_gap_eV": 0.0, "states_at_fermi_level_per_eV_per_atom": 0.47, "unenhanced_sommerfeld_coefficient_mJ_per_K2_per_mol_of_atoms": 1.11, "density_g_per_cm3": 7.48, "volume_Å3_per_atom": 17.81, "magnetic_order": "ferromagnetic", "kind_of_order_is_decided_in_this_method": false, "net_moment_μB_per_formula_unit": 0.27, "dimensions_of_bonding": 3, "is_polar": false, "nearest_neighbours_Å": {"Ni–Ga": 2.44, "La–Ni": 3.09}, "neighbours": {"La": "7 Ni at 3.09 to 3.63 Å, 10 Ga at 3.12 to 3.40 Å and 2 La at 4.04 Å", "Ni1": "6 Ga (4 at 2.44 and 2 at 2.72 Å) and 2 Ni at 2.83 Å", "Ni2": "5 Ga (2 at 2.46, 2 at 2.49 and 1 at 2.51 Å) and 4 La (2 at 3.09, 1 at 3.30 and 1 at 3.31 Å)", "Ga1": "4 Ni at 2.46 Å, 2 Ga at 2.83 Å and 4 La at 3.17 Å", "Ga2": "3 Ni (2 at 2.49 and 1 at 2.72 Å), 4 Ga (2 at 2.61 and 2 at 2.83 Å) and 4 La (2 at 3.23 and 2 at 3.29 Å)", "Ga3": "3 Ni (2 at 2.44 and 1 at 2.51 Å), 2 Ga at 2.61 Å and 4 La (3 at 3.12 and 1 at 3.40 Å)"}, "lowest_mixture_of_other_formulas": [{"formula": "LaNi2Ga3", "space_group": "Cmcm", "share_of_atoms": 0.6, "formation_energy_eV_per_atom": -0.612, "structure_is_by_analogy": true}, {"formula": "LaNiGa2", "space_group": "Cmmm", "share_of_atoms": 0.4, "formation_energy_eV_per_atom": -0.672, "structure_is_from": "the Materials Project"}], "energy_above_that_mixture_meV_per_atom": 18}, "structure": {"cell": {"a": 10.138, "b": 12.408, "c": 5.662}, "sites": [["La", "8j", 0.2249, 0.3642, 0], ["Ni", "4a", 0, 0, 0.25], ["Ni", "8j", 0.1017, 0.6389, 0], ["Ga", "4b", 0.5, 0, 0.25], ["Ga", "8g", 0, 0.2189, 0.25], ["Ga", "8j", 0.1563, 0.0961, 0]], "relaxed_in": "r²SCAN", "before_relaxation": {"source": "a calculated one from the Alexandria database", "space_group": "Ibam", "cell": {"a": 10.204, "b": 12.492, "c": 5.697}, "sites": [["La", "8j", 0.2237, 0.3626, 0], ["Ni", "4a", 0, 0, 0.25], ["Ni", "8j", 0.1014, 0.6403, 0], ["Ga", "4b", 0.5, 0, 0.25], ["Ga", "8g", 0, 0.2164, 0.25], ["Ga", "8j", 0.1601, 0.0938, 0]]}}, "notes_on_the_results": {"notes": ["The relaxed crystal is itself among the listed phases, one from Alexandria.", "The magnetic order is undecided, since the lowest states are too close to rank with confidence. DFT often gives a metal weak moments that the real one lacks, so this one's may not be real."]}, "run_times": {"relaxation_and_ground_state": ["The learned potential PET-OMat, first guess at the structure, which DFT may not use (20 atoms): 20 s on 4 vCPUs (AMD EPYC).", "r²SCAN single point, 2 runs (20 atoms): 39 s (135 k-points, light settings) and 1.9 min (32 k-points, spin-polarised) on 4 vCPUs (Intel Xeon).", "r²SCAN single point, 16 runs: from 17 s (20 atoms, 144 k-points, spin-polarised, light settings) to 4.8 min (40 atoms, 72 k-points, spin-polarised, light settings) on 16 vCPUs, summing to 23 min.", "r²SCAN relaxation (20 atoms, 135 k-points, 5 steps): 26 s on 16 vCPUs (Intel Xeon).", "r²SCAN single point with band energies (20 atoms, 320 k-points, bands at 122 k-points, spin-polarised): 53 s on 16 vCPUs (AMD EPYC).", "Together these used 6.7 vCPU-hours."]}}